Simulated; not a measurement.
{"formula": "Mn5Co6Sb", "space_group": "Immm", "property": "magnetocrystalline anisotropy and orbital moments", "method": {"name": "r²SCAN with spin–orbit coupling, in the projected form, by second variation, summed by tetrahedra, without the spins' canting", "program": "dft", "known_error": "On 20 ferromagnetic metals in our tests, given their measured structures and orders, it had the measured easy direction for 16 and the anisotropy constant within a factor of two for 10, but another order can reverse its sign. r²SCAN has no unique form for spins that can tilt. On 60 random magnets with small cells, in the DFT code but with smearing, older PAW data and coarser k-meshes, the spin–orbit part in its multicollinear form, which we trust less, differed from the projected form's by a median of 21%, and had the other sign for 6."}, "notes": ["These values belong to the calculated collinear order, which may well not be the real one, and another order would have others.", "The anisotropy field is 2K/M, the magnetic hardness is √(K/μ₀M²), and the bound on the energy product is for a coercivity as large as that field.", "The anisotropy is for 0 K, and includes the dipolar energy. We haven't tested the orbital moments against measurements.", "An element's sites are numbered as they come in the structure.", "The remaining notes are on the crystal's structure and ground state.", "r²SCAN puts the magnetic metals Cr, Fe and Co too low in energy beside many of their compounds, so one that has been made can seem unstable, most of all where that element is among its competing phases.", "r²SCAN can give a metal moments that are too large, or that the real one lacks, and can choose the wrong order.", "r²SCAN's large moments on Mn made several metals' volumes over 5% too large in our tests."], "structure": {"cell": {"a": 4.078, "b": 5.793, "c": 12.276}, "sites": [["Mn", "2a", 0, 0, 0], ["Mn", "4i", 0, 0, 0.331], ["Mn", "4j", 0.5, 0, 0.1676], ["Co", "4h", 0, 0.2606, 0.5], ["Co", "8l", 0, 0.245, 0.1696], ["Sb", "2d", 0.5, 0, 0.5]], "relaxed_in": "r²SCAN", "starting_structure": "a guess, made by putting other elements into another crystal's structure, and relaxing or resizing it with learned potentials"}, "values": {"anisotropy_constant_MJ_per_m3": 0.07, "anisotropy_energy_meV_per_magnetic_atom": 0.0057, "easy_axis": "b", "hard_axis": "a", "direction_is_clear_of_the_k_point_error": true, "anisotropy_field_T": 0.099, "magnetic_hardness_parameter": 0.17, "bound_on_the_energy_product_kJ_per_m3": 131, "spin_magnetisation_T": 1.77, "orbital_moments_μB": {"spins along b": {"Mn1": 0.013, "Mn2": 0.015, "Mn3": 0.014, "Co1": 0.026, "Co2": 0.028, "Sb": 0.005}, "spins along c": {"Mn1": 0.016, "Mn2": 0.014, "Mn3": 0.014, "Co1": 0.024, "Co2": 0.028, "Sb": 0.004}}}, "ground_state": {"method": "r²SCAN", "program": "dft", "energy_above_hull_meV_per_atom": 38, "magnetic_order": "ferromagnetic"}, "notes_on_the_results": {"notes": ["Spin–orbit coupling is added to the collinear state by second variation. In r²SCAN the spin moments within atomic spheres are Mn1 3.16, Mn2 3.19, Mn3 3.19, Co1 1.09, Co2 1.19, Sb −0.05 μB. The magnetic atoms are taken to be those of Mn1, Mn2, Mn3, Co1 and Co2.", "The easiest direction is b. Spins along c cost 0.0057 meV per magnetic atom more, and along a, the hardest, 0.0061. The barrier between the first two is K = 0.070 MJ/m³, to within about 0.013 from the k-points and how they are summed.", "In meV per magnetic atom, the energy along c less that along b is made of +0.0031 from spin–orbit coupling in second variation with smearing, +0.0019 from removing the smearing and +0.0007 from the dipolar fields between the atoms (without a sample's shape). Half the change in each element's spin–orbit energy is Mn +0.0045, Co −0.0031, Sb +0.0021. That splits what two elements cause together equally between them, and would add up to the first part if second order were exact. The shares leave out what removing the smearing adds, so they are at best a rough guide to which element causes the anisotropy.", "Orbital moments are means over a site's atoms, projected on orthogonalised (Löwdin) atomic orbitals, in second variation, and positive where parallel to the atom's spin.", "The dipolar part is summed over the spin density of the run without spin–orbit coupling. It leaves out each atom's field on itself, taking an atom to be all the points that lie nearest to it.", "In its projected form, r²SCAN sees the spin density only along the direction that is being tested, so a tilt of the spins away from that direction has no exchange field. Symmetry lets the spins cant when they lie along some of these directions. The projected form leaves out the energy of that canting, which can exceed the whole anisotropy, and reverse its sign.", "The finest k-mesh has 1,944 points. The directions' energies are summed on it by tetrahedra, which have no smearing but converge more slowly with the k-mesh. The density, the spin and orbital moments and the elements' shares have a Gaussian smearing of 0.1 eV. The PAW data and the cutoff, of 561 eV, are the defaults of the DFT code."]}, "run_times": {"this_property": ["r²SCAN single point (12 atoms, 243 k-points, spin-polarised): 32 s on 4 vCPUs (Intel Xeon).", "NumPy and SciPy, dipolar sum over the spin density: 8 s on 4 vCPUs (Intel Xeon).", "r²SCAN single point with force-theorem magnetic anisotropy, continued from the converged state (12 atoms, 243 k-points, 1,944-point k-mesh for the non-self-consistent bands, spin-polarised): 7.6 min on 4 vCPUs (Intel Xeon).", "Together these used 33 vCPU-minutes."]}}